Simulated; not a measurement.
{"formula": "Fe2RhPt4Cu", "space_group": "P4mm", "property": "relaxed structure and formation energy", "method": {"name": "r²SCAN", "program": "our DFT code", "known_error": "On magnetic metals in our tests, it missed measured formation enthalpies by 0.08 eV per atom and volumes by 2% on average. Its competing phases and elements may have used any of our builds. Put on one zero, their energies agreed within 0.13 meV per atom in nine of ten, but about one magnetic run in fifty ended in another state."}, "notes": ["A learned potential took the relaxation's first steps, and DFT finished it. No distortion of lower symmetry was looked for, except any that an order of spins or orbitals brings, so the crystal may be unstable against one.", "The values with spin–orbit coupling rest on a further run, with no atom moved and the spins started along c. All the others leave it out. In our tests on six compounds, our DFT code and VASP differed by 0.01 eV per atom on average in the coupling's effect on the formation energy.", "The hull is built from a list of measured and predicted phases of these elements, in the same method. Most of those were relaxed by a learned potential and then loosely by DFT, which in a few left the potential's cell as it was.", "In our tests the cohesive energies of 22 transition metals missed by 0.4 eV per atom on average, and a compound carries its elements' errors in proportion.", "The states at the Fermi level are averaged over about 0.1 eV.", "A label such as Fe1 counts that element's sites, in the structure's order.", "Our list of phases has no other structure of this formula, so none was compared.", "r²SCAN puts the magnetic metals Cr, Fe and Co too low in energy beside many of their compounds, so one that has been made can seem unstable, most of all where that element is among its competing phases. In our tests, the formation energies of CoSb, Co₂P, Zr₂Co, HfCo₂, FeGe, FeSi and Cr₃Si lay about 0.1 to 0.2 eV per atom above measured ones, but those of Pt's alloys with Cr or Fe (CrPt₃, FePt, FePt₃ and Fe₃Pt) lay about as far below.", "The magnetic orders were compared without spin–orbit coupling, which is strong on Rh, and can change which is lowest.", "r²SCAN can give a metal moments that are too large, or that the real one lacks, and can choose the wrong order."], "structure": {"cell": {"a": 2.734, "c": 14.985}, "sites": [["Fe", "1a", 0, 0, 0], ["Fe", "1a", 0, 0, 0.249], ["Rh", "1a", 0, 0, 0.5067], ["Pt", "1b", 0.5, 0.5, 0.1246], ["Pt", "1b", 0.5, 0.5, 0.3722], ["Pt", "1b", 0.5, 0.5, 0.6357], ["Pt", "1b", 0.5, 0.5, 0.8788], ["Cu", "1a", 0, 0, 0.7563]], "relaxed_in": "r²SCAN", "before_relaxation": {"source": "a calculated one, made by putting other elements into a structure from the Materials Project or the Crystallography Open Database and relaxing it with the learned potential PET-OMat", "space_group": "P4mm", "cell": {"a": 2.746, "c": 15.038}, "sites": [["Fe", "1a", 0, 0, 0], ["Fe", "1a", 0, 0, 0.2481], ["Rh", "1a", 0, 0, 0.5041], ["Pt", "1b", 0.5, 0.5, 0.1241], ["Pt", "1b", 0.5, 0.5, 0.3708], ["Pt", "1b", 0.5, 0.5, 0.6327], ["Pt", "1b", 0.5, 0.5, 0.8796], ["Cu", "1a", 0, 0, 0.7553]]}}, "values": {"formation_energy_eV_per_atom": -0.232, "energy_above_hull_meV_per_atom": 67, "cohesive_energy_eV_per_atom": 5.41, "band_gap_eV": 0.0, "states_at_fermi_level_per_eV_per_atom": 0.57, "unenhanced_sommerfeld_coefficient_mJ_per_K2_per_mol_of_atoms": 1.33, "density_g_per_cm3": 15.69, "volume_Å3_per_atom": 14.0, "magnetic_order": "ferromagnetic", "kind_of_order_is_decided_in_this_method": true, "net_moment_μB_per_formula_unit": 8.87, "formation_energy_with_spin_orbit_eV_per_atom": -0.22, "band_gap_with_spin_orbit_eV": 0.0, "states_at_fermi_level_with_spin_orbit_per_eV_per_atom": 0.62, "dimensions_of_bonding": 3, "is_polar": true, "nearest_neighbours_Å": {"Fe–Pt": 2.65, "Pt–Cu": 2.65, "Rh–Pt": 2.73}, "neighbours": {"Fe1 and Fe2": "8 Pt at 2.65 to 2.69 Å and 4 Fe at 2.73 Å [cuboctahedron]", "Rh": "8 Pt (4 at 2.73 and 4 at 2.79 Å) and 4 Rh at 2.73 Å [cuboctahedron]", "Pt1": "8 Fe at 2.69 Å and 4 Pt at 2.73 Å [cuboctahedron]", "Pt2": "4 Fe at 2.67 Å, 4 Pt at 2.73 Å and 4 Rh at 2.79 Å [cuboctahedron]", "Pt3": "4 Cu at 2.65 Å, 4 Rh at 2.73 Å and 4 Pt at 2.73 Å [cuboctahedron]", "Pt4": "4 Fe at 2.65 Å, 4 Cu at 2.67 Å and 4 Pt at 2.73 Å [cuboctahedron]", "Cu": "8 Pt (4 at 2.65 and 4 at 2.67 Å) and 4 Cu at 2.73 Å [cuboctahedron]"}, "shortest_distances_of_other_pairs_Å": {"Fe–Cu": 3.65, "Rh–Cu": 3.74, "Fe–Rh": 3.86}, "lowest_mixture_of_other_formulas": [{"formula": "FePt2Cu", "space_group": "I4/mmm", "share_of_atoms": 0.5, "formation_energy_eV_per_atom": -0.327, "structure_is_from": "OQMD"}, {"formula": "FeRhPt2", "space_group": "P4/mmm", "share_of_atoms": 0.5, "formation_energy_eV_per_atom": -0.27, "structure_is_from": "OQMD"}], "energy_above_that_mixture_meV_per_atom": 67}, "notes_on_the_results": {"notes": ["The formation energy is relative to ferromagnetic bcc Fe, fcc Rh, fcc Pt and fcc Cu."]}, "run_times": {"relaxation_and_ground_state": ["Our DFT code, r²SCAN single point, 11 runs: from 11 s (8 atoms, 72 k-points, spin-polarised) to 3.0 min (16 atoms, 200 k-points, spin-polarised, light settings) on 4 vCPUs, summing to 11 min.", "Our DFT code, r²SCAN single point, 4 runs (16 atoms, spin-polarised): from 25 s to 37 s (both of those: 200 k-points, light settings) on 16 vCPUs (AMD EPYC), summing to 2.1 min.", "Our DFT code, r²SCAN relaxation, 3 runs (spin-polarised, 5 steps): from 21 s (8 atoms, 392 k-points) to 1.7 min (32 atoms, 100 k-points) on 16 vCPUs (AMD EPYC), summing to 2.6 min.", "Our DFT code, r²SCAN relaxation (32 atoms, 100 k-points, spin-polarised, 6 steps): 4.0 min on 4 vCPUs (Intel Xeon 6975P-C).", "Our DFT code, r²SCAN relaxation (16 atoms, 196 k-points, spin-polarised, 6 steps): 5 s on one H100 GPU.", "Our DFT code, r²SCAN single point, 5 runs (spin-polarised, light settings): from 56 s (8 atoms, 392 k-points) to 3.9 min (16 atoms, 196 k-points) on 4 vCPUs, summing to 11 min.", "Our DFT code, r²SCAN single point (32 atoms, 100 k-points, spin-polarised, light settings): 14 min on 16 vCPUs (AMD EPYC).", "Our DFT code, r²SCAN single point (32 atoms, 100 k-points, spin-polarised, light settings): 8.2 min on 32 vCPUs (AMD EPYC).", "Our DFT code, r²SCAN single point, with its SCF unconverged, 2 runs (32 atoms, 100 k-points, spin-polarised, light settings): 41 to 74 min each on 4 vCPUs.", "Our DFT code, r²SCAN single point with band energies (8 atoms, 784 k-points, bands at 198 k-points, spin-polarised): 2.0 min on 4 vCPUs (Intel Xeon 6975P-C).", "Our DFT code, r²SCAN single point with density of states (8 atoms, 162 k-points, 1,296-point k-mesh for the density of states, spin-polarised): 1.8 min on 4 vCPUs (Intel Xeon 6975P-C).", "Our DFT code, r²SCAN+SOC single point with density of states (8 atoms, 162 k-points, 1,296-point k-mesh for the density of states): 4.9 min on 4 vCPUs (Intel Xeon 6975P-C).", "Together these used 19 vCPU-hours and 5 s of an H100."]}}